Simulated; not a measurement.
{"formula": "BaScMg4", "space_group": "F-43m", "property": "optical response and colour of a metal", "method": {"name": "r²SCAN", "program": "dft", "known_error": "In our tests on 21 metals, its reflectance near 633 nm missed the measured one by 4 percentage points in the median, but by 19 to 28 in copper, TiN and AuAl₂, and in an earlier test by 38 in VN."}, "notes": ["The spectrum is that of independent particles, without local fields or spin–orbit coupling. The free electrons' damping isn't calculated, but taken as 0.1 eV. The transitions between bands are smeared by 0.1 eV, and their lifetimes, which would smooth peaks and dips, are left out.", "A reflectance is a flat surface's at normal incidence, and the colour is that of its mirror reflection in daylight. They and ε are means over polarisations. The film is free-standing and has that mean ε, and the sunlight is AM1.5G. The sphere is far smaller than the wavelength, and a value for a range is a mean over photon energy. The dip is the lowest clear local minimum from 390 to 750 nm, and its place is only rough.", "The lowest plasmon is taken as the first energy at which ε₁ rises through zero with an ε₂ under 2, or under 5 if that zero is sharp. The strongest peak of energy loss can lie far higher. Over 8 eV ε₁ often grazes zero, so the plasmon can be many eV wide, and another zero could have counted. Its energy hasn't been tested against measurement."], "structure": {"cell": {"a": 8.76}, "sites": [["Ba", "4a", 0, 0, 0], ["Sc", "4c", 0.25, 0.25, 0.25], ["Mg", "16e", 0.6236, 0.6236, 0.6236]], "relaxed_in": "r²SCAN", "starting_structure": "a calculated one from the Alexandria database"}, "values": {"unscreened_plasma_energy_of_free_electrons_eV": 3.14, "lowest_plasmon_eV": 9.89, "interband_onset_eV": null, "reflectance_percent": {"450 nm": 58, "550 nm": 53, "633 nm": 41, "650 nm": 39}, "permittivity_at_633_nm": {"ε1": 5.3, "ε2": 13}, "dip_in_reflectance": {"wavelength_nm": 670, "reflectance_percent": 37}, "interband_ε2": {"0.5 eV": 81, "0.75 eV": 79, "1 eV": 30, "1.25 eV": 17, "1.5 eV": 8.9, "2 eV": 14, "3 eV": 14, "5 eV": 1.8}, "colour_CIELAB": {"L*": 77, "a*": -6, "b*": -8, "C*": 10}, "sunlight_absorbed_by_an_opaque_piece_percent": 37, "daylight_through_a_10_nm_film_percent": 23, "absorption_of_a_small_sphere_in_water_um2_per_um3": {"400 to 700 nm": 15, "700 to 1350 nm": 8.8}, "mean_interband_ε2_from_800_to_2500_nm": 41}, "ground_state": {"method": "r²SCAN", "program": "dft", "energy_above_hull_meV_per_atom": 102, "magnetic_order": "none"}, "notes_on_the_results": {"notes": ["The mean ε₁ first rises through zero at 1.78 eV, but with an ε₂ of 8.8 that is too damped to count as a plasmon. The lowest zero that is sharp, or has little loss, is the plasmon at 9.89 eV.", "Up to 8 eV, the mean ε₂ of the transitions between bands has a local peak of 21 at 2.4 eV. It is already over 1 at 0.3 eV, the lowest energy that is looked at, so no onset is given. A clear window, in which it stays under 1 just above the plasmon, is looked for only where the plasmon lies under 5 eV.", "Between 0.5 and 5 eV, a small sphere of it in water absorbs with its most prominent peak at 1.71 eV, where its cross-section for each volume is 20 μm² per μm³ and ε is −2.3 + 8.8i. By 5 eV that cross-section has risen further, to 298. The sphere's plasmon needs ε₁ near −3.5 and a small ε₂."]}, "run_times": {"this_property": ["r²SCAN single point with independent-particle optics (6 atoms, 7×7×7 k-mesh, 91 bands, k·p interpolation between the k-points): 44 s on 4 vCPUs (Intel Xeon)."]}}